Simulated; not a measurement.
{"formula": "Y2AgSe", "space_group": "R-3m", "property": "orbital make-up of the electronic states", "method": {"name": "r²SCAN+rVV10, with Löwdin's projections of the states", "program": "our DFT code", "known_error": "In our tests on 61 crystals, our DFT code and VASP agreed within 0.05 eV on a centre and 1 point on a share nine times in ten, but another choice of orbitals often changes a share by 10 to 60% of itself, and typically moves a centre by 0.1 eV, or by 0.3 for an early metal's d and 0.7 for a metal's p."}, "notes": ["Our DFT code projects the states on free atoms' orbitals, made orthogonal by Löwdin's method, and our own script averages over energy, so counts and shares are approximate.", "A shell's centre is the mean energy of the middle 80% of its filled states, over all its element's atoms, and its marks are the means around their 10% and 90% points. Its count includes its share of the bonds, so a formally empty shell has one too.", "Energies are from the Fermi level, and states are counted down to −12 eV, or −17 for Y 4d and Se 4p. A shell may have gaps between its marks, so its centre is a mean and needn't be a level. Weight in a distant band can pull a mark far out, and the centre too.", "Densities of states are of both spins, and are converged to about 5%, except beside narrow peaks and in dips. Those at the Fermi level are averaged over about 0.1 eV, so beside a steep edge they take in its tail.", "The rest of the states lies in shells that aren't named, such as most elements' outer s, or in no orbital, as between the atoms. Most metals' empty p shells aren't projected on, so their neighbours' counts and shares take in part of that weight.", "The d shell of Y is wide enough to take in part of the neighbours' states, so its weight in the filled states and at the Fermi level can be too high.", "These states are calculated without spin–orbit coupling, which would split Se 4p."], "caution": "The crystal's structure or ground state is in some doubt; see the notes after the results.", "values": {"filled_shells": {"Y 4d": {"electrons_per_atom": 2.1, "centre_eV": -2.39, "lower_mark_eV": -7.1, "upper_mark_eV": -0.2}, "Ag 4d": {"electrons_per_atom": 9.7, "centre_eV": -5.25, "lower_mark_eV": -5.5, "upper_mark_eV": -4.9}, "Se 4p": {"electrons_per_atom": 4.6, "centre_eV": -4.64, "lower_mark_eV": -5.7, "upper_mark_eV": -3.5}}, "states_at_the_fermi_level_per_eV_per_atom": 0.62, "mean_states_per_eV_per_atom_in_ranges_from_the_fermi_level": {"−1.5 to 0 eV": 0.5, "−0.3 to 0 eV": 0.67, "0 to 0.3 eV": 0.51, "0 to 1.5 eV": 0.51}, "shares_at_the_fermi_level_percent": {"Y 4d": 78, "Ag 4d": 3, "Se 4p": 2, "the rest": 17}, "states_at_the_fermi_level_per_eV_per_atom_of_its_element": {"Y 4d": 0.97, "Ag 4d": 0.072, "Se 4p": 0.05}}, "structure": {"cell": {"a": 3.973, "c": 21.914}, "sites": [["Y", "6c", 0, 0, 0.247], ["Ag", "3a", 0, 0, 0], ["Se", "3b", 0, 0, 0.5]], "relaxed_in": "r²SCAN+rVV10", "starting_structure": "a calculated one from the Alexandria database"}, "ground_state": {"method": "r²SCAN+rVV10", "program": "our DFT code", "energy_above_hull_meV_per_atom": 93, "magnetic_order": "none"}, "notes_on_the_results": {"notes": ["Within 1.5 eV of the Fermi level the density of states, per eV and atom and averaged over about 0.1 eV, is highest (0.97) at −0.50 eV. It stays above half of that from −0.83 to +0.18 eV. Within 1.5 eV of the Fermi level it is lowest (0.033) at the lower end of that range.", "The remaining notes are on the crystal's structure and ground state.", "The crystal lies 93 meV per atom above another structure of this formula, one from Alexandria in space group Cmcm."]}, "run_times": {"this_property": ["Our DFT code, r²SCAN+rVV10 single point with density of states (4 atoms, 11×11×11 k-mesh, 19×19×19 k-mesh for the density of states): 25 s on 16 vCPUs (Intel Xeon)."]}}